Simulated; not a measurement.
{"formula": "C6H16Cl4N2Pb", "space_group": "P2_1/c", "property": "relaxed structure and formation energy", "method": {"name": "r²SCAN+rVV10", "program": "our DFT code", "known_error": "On molecular and organic crystals with hydrogen in our tests, none with a Hubbard U, it put 14 formation energies 0.1 eV per atom below their measured enthalpies, and made volumes 5% too small, on average. Its competing phases and elements may have used any of our builds. Put on one zero, their energies agreed within 0.13 meV per atom in nine of ten, but about one magnetic run in fifty ended in another state."}, "notes": ["The values with spin–orbit coupling rest on a further run, with no atom moved. All the others leave it out. In our tests on six compounds, our DFT code and VASP differed by 0.01 eV per atom on average in the coupling's effect on the formation energy.", "The hull is built from a list of measured and predicted phases of these elements, in the same method. Most of those were relaxed by a learned potential and then loosely by DFT, which in a few left the potential's cell as it was.", "Without spin–orbit coupling, which lowers free atoms of Tl, Pb, Bi and Po, the cohesive energy is too high.", "The formation energy leaves out zero-point energy, which matters with so much hydrogen, and in our tests those of compounds rich in N–H bonds lay 0.06 to 0.19 eV per atom below their measured enthalpies.", "An organic compound can lie far above the hull and still keep, since its bonds change only over high barriers.", "The groups are judged by their atoms' distances, and leave out bonds to metals.", "A label such as H1 counts that element's sites, in the structure's order.", "The formation energy is relative to N₂ molecules, H₂ molecules, fcc Pb, graphite and Cl₂ molecules.", "Another structure of this formula may hold other molecules, as an isomer does, and then isn't a form of the same compound.", "Without spin–orbit coupling, the gap in r²SCAN+rVV10 of a halide of Tl or Pb is typically about 10% too narrow.", "With spin–orbit coupling a gap in r²SCAN+rVV10 is usually too narrow, so it needn't be nearer the real one than the gap without."], "structure": {"cell": {"a": 12.138, "b": 7.413, "c": 8.038, "beta": 110.24}, "sites": [["N", "4e", 0.2145, 0.0073, 0.5352], ["H", "4e", 0.1414, 0.5495, 0.0513], ["H", "4e", 0.2041, 0.4837, 0.9023], ["H", "4e", 0.2211, 0.1391, 0.5822], ["H", "4e", 0.3131, 0.7362, 0.0892], ["H", "4e", 0.3466, 0.0551, 0.8792], ["H", "4e", 0.4227, 0.6613, 0.4092], ["H", "4e", 0.4307, 0.1425, 0.6457], ["H", "4e", 0.489, 0.0707, 0.3239], ["Pb", "2a", 0, 0, 0], ["C", "4e", 0.3203, 0.5966, 0.1312], ["C", "4e", 0.3831, 0.5507, 0.3209], ["C", "4e", 0.4347, 0.001, 0.6816], ["Cl", "4e", 0.0467, 0.6824, 0.2158], ["Cl", "4e", 0.2444, 0.0859, 0.1642]], "relaxed_in": "r²SCAN+rVV10", "before_relaxation": {"source": "a measured one from the Crystallography Open Database", "space_group": "P2_1/c", "cell": {"a": 12.187, "b": 7.508, "c": 8.054, "beta": 109.14}, "sites": [["N", "4e", 0.215, 0.01, 0.5393], ["H", "4e", 0.1613, 0.5036, 0.0945], ["H", "4e", 0.1852, 0.5304, 0.9268], ["H", "4e", 0.2335, 0.1273, 0.5383], ["H", "4e", 0.32, 0.7202, 0.1008], ["H", "4e", 0.3458, 0.0538, 0.8689], ["H", "4e", 0.4166, 0.6401, 0.4003], ["H", "4e", 0.431, 0.1328, 0.6472], ["H", "4e", 0.4982, 0.0612, 0.3214], ["Pb", "2a", 0, 0, 0], ["C", "4e", 0.3192, 0.5915, 0.1325], ["C", "4e", 0.3795, 0.5431, 0.3177], ["C", "4e", 0.4324, 0.0059, 0.681], ["Cl", "4e", 0.0434, 0.6868, 0.2157], ["Cl", "4e", 0.241, 0.0827, 0.1608]]}}, "values": {"formation_energy_eV_per_atom": -0.391, "energy_above_hull_meV_per_atom": 142, "cohesive_energy_eV_per_atom": 3.89, "band_gap_eV": 3.39, "gap_is_direct": true, "least_direct_gap_eV": 3.39, "density_g_per_cm3": 2.28, "volume_Å3_per_atom": 11.7, "magnetic_order": "none", "formation_energy_with_spin_orbit_eV_per_atom": -0.38, "band_gap_with_spin_orbit_eV": 2.61, "least_direct_gap_with_spin_orbit_eV": 2.61, "covalent_groups_of_non_metals_per_formula_unit": {"C3H8N": 2}, "dimensions_of_bonding": 2, "is_polar": false, "nearest_neighbours_Å": {"N–H": 1.03, "H–C": 1.08, "H–Cl": 2.13, "Pb–Cl": 2.86}, "neighbours": {"N": "3 H (2 at 1.03 and 1 at 1.04 Å) and 1 C at 1.47 Å", "H1": "1 N at 1.03 Å, facing 1 Cl at 2.26 Å (N–H···Cl 153°)", "H2 and H3": "1 N at 1.03 to 1.04 Å, facing 1 Cl at 2.13 to 2.19 Å (N–H···Cl 159 to 175°)", "H4, H5, H6, H7 and H8": "1 C at 1.08 Å", "Pb": "6 Cl (2 at 2.86 and 4 at 2.87 Å) [PbCl₆ octahedron, angles 87 to 93°]", "C1": "1 H at 1.08 Å, 1 N at 1.47 Å and 2 C at 1.49 Å", "C2 and C3": "2 H at 1.08 Å (115° apart) and 2 C at 1.49 to 1.51 Å (C–C–C 60°)", "Cl1": "1 H at 2.26 Å (bonded to another atom) and 2 Pb at 2.86 and 2.87 Å (Pb–Cl–Pb 145°)", "Cl2": "2 H at 2.13 and 2.19 Å (bonded to other atoms) and 1 Pb at 2.87 Å"}, "lowest_mixture_of_other_formulas": [{"formula": "NH4Cl", "space_group": "P-43m", "share_of_atoms": 0.414, "formation_energy_eV_per_atom": -0.706, "structure_is_from": "the Materials Project"}, {"formula": "CH4", "space_group": "I-43m", "share_of_atoms": 0.345, "formation_energy_eV_per_atom": -0.258, "structure_is_from": "the Materials Project"}, {"formula": "C", "share_of_atoms": 0.138}, {"formula": "PbCl2", "space_group": "Pnma", "share_of_atoms": 0.103, "formation_energy_eV_per_atom": -1.464, "structure_is_from": "the Materials Project"}], "energy_above_that_mixture_meV_per_atom": 142}, "measured": ["Measured at 173 K: a = 12.187 Å, b = 7.508 Å, c = 8.054 Å and β = 109.14° (Billing and Lemmerer, CrystEngComm, 2009; COD 7200636). The relaxed volume is 2.5% smaller. In the measured cell, the relaxed fractional coordinates put every atom but H within 0.08 Å of its measured place, and every H within 0.50 Å. A measured place of H is often rough, above all where it was found with X-rays, which hardly see H and put it too near the atom that it is bonded to.", "Measured: volume 12.00 Å³/atom (173 K, diffraction)."], "notes_on_the_results": {"notes": ["DFT reaches this structure both by itself and after a learned potential has taken the relaxation's first steps. No distortion of lower symmetry was looked for, except any that an order of spins or orbitals brings, so the crystal may be unstable against one.", "Through its 6 Cl, Pb shares corners with 4 Pb (Pb–Cl–Pb 145°). That count leaves out N and C.", "The strongest bonds, judged by their lengths, form layers and separate C₃H₈N groups, and the shortest contact between those is H–Cl at 2.13 Å. Between atoms other than H it is N–Cl at 3.17 Å.", "Another structure of this formula, in space group P2_12_12_1, lies 61 meV per atom below the crystal. That structure has a formation energy of −0.452 eV per atom and 12.2 Å³ per atom, and is listed with 116 atoms in its primitive cell. On its own mesh of k-points, that structure's gap is 4.2 eV in r²SCAN+rVV10. The Materials Project or the COD lists a sample in that space group.", "The relaxed crystal is itself among the listed phases, and the Materials Project or the COD lists a sample in its space group.", "No moments survive from a start with parallel spins.", "The band gap is direct, at the zone-boundary point k = (0.5, 0, 0). Here k is in the reciprocal axes of the conventional cell."]}, "run_times": {"relaxation_and_ground_state": ["The learned potential PET-MAD, first guess at the structure, which DFT may not use (58 atoms): 25 s on 4 vCPUs (AMD EPYC).", "Our DFT code, r²SCAN+rVV10 single point, 3 runs (58 atoms, 12 k-points): from 10 s to 16 s (both of those: spin-polarised) on 16 vCPUs (AMD EPYC), summing to 36 s.", "Our DFT code, r²SCAN+rVV10 relaxation, 4 runs (58 atoms): from 16 s (75 k-points, 2 steps) to 25 s (12 k-points, 12 steps) on 16 vCPUs (AMD EPYC), summing to 78 s.", "Our DFT code, r²SCAN+rVV10 single point with band energies, 2 runs (58 atoms, 12 k-points): 7 s (bands at 10 k-points) and 19 s (bands at 45 k-points) on 16 vCPUs (AMD EPYC).", "Our DFT code, r²SCAN+rVV10+SOC single point with band energies, 2 runs (58 atoms, 12 k-points): 34 s (bands at 12 k-points) and 39 s (with a search for the band edges over many further k-points) on 16 vCPUs (AMD EPYC).", "Together these used 58 vCPU-minutes."]}}